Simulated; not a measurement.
{"formula": "C16H16N4O6S2", "space_group": "P-1", "property": "band gap", "method": {"name": "HSE06, without phonons or spin–orbit coupling, but for the values that name the coupling", "program": "dft", "known_error": ""}, "notes": ["Coordinates of k are in the reciprocal axes of the conventional cell."], "values": {"band_gap_eV": 3.75, "gap_type": "indirect", "valence_top_at": "Γ", "conduction_bottom_at": "zone-boundary point k = (0.5, −0.5, 0)", "least_direct_gap_eV": 3.91, "least_direct_gap_at": "zone-boundary point k = (0, 0.5, −0.5)", "band_gap_with_spin_orbit_eV": 3.75}, "structure": {"cell": {"a": 6.59, "b": 6.541, "c": 10.116, "alpha": 96.3, "beta": 102.64, "gamma": 95.17}, "sites": [["C", "2i", 0.0224, 0.2998, 0.1198], ["C", "2i", 0.0529, 0.5344, 0.9501], ["C", "2i", 0.1895, 0.2063, 0.0916], ["C", "2i", 0.2258, 0.4355, 0.9251], ["C", "2i", 0.2916, 0.2752, 0.9936], ["C", "2i", 0.3964, 0.6976, 0.3109], ["C", "2i", 0.4008, 0.2191, 0.6382], ["C", "2i", 0.4567, 0.7344, 0.5361], ["H", "2i", 0.1647, 0.5959, 0.4159], ["H", "2i", 0.2432, 0.0801, 0.1456], ["H", "2i", 0.2293, 0.1375, 0.428], ["H", "2i", 0.3077, 0.4897, 0.8517], ["H", "2i", 0.3063, 0.6566, 0.2074], ["H", "2i", 0.2792, 0.1713, 0.6881], ["H", "2i", 0.4238, 0.2003, 0.9741], ["H", "2i", 0.4346, 0.7344, 0.6388], ["O", "2i", 0.0208, 0.0484, 0.3022], ["O", "2i", 0.0611, 0.601, 0.6436], ["O", "2i", 0.3142, 0.8485, 0.8093], ["N", "2i", 0.3114, 0.6703, 0.4215], ["N", "2i", 0.3682, 0.1974, 0.4985], ["S", "2i", 0.0935, 0.7822, 0.7489]], "relaxed_in": "r²SCAN+rVV10", "starting_structure": "a measured one from the Crystallography Open Database"}, "ground_state": {"method": "r²SCAN+rVV10", "program": "dft", "energy_above_hull_meV_per_atom": 206, "band_gap_eV": 3.06, "magnetic_order": "none"}, "notes_on_the_results": {"notes": ["Spin–orbit coupling doesn't change the gap in r²SCAN on this structure, and so is taken not to change HSE06's.", "The remaining notes are on the crystal's structure and ground state.", "Its volume ends 6% smaller than in the measured structure from which it began. The calculation leaves out thermal and zero-point expansion."]}, "run_times": {"this_property": ["HSE06 single point with band energies (44 atoms, 12 k-points, bands at 6 k-points): 21 s on 16 vCPUs (AMD EPYC).", "r²SCAN single point, 2 runs (44 atoms): 13 s (24 k-points) and 16 s (96 k-points) on 16 vCPUs (AMD EPYC).", "r²SCAN single point with band energies, 2 runs (44 atoms, 24 k-points): 12 s (bands at 75 k-points) and 18 s (bands at 107 k-points) on 16 vCPUs (AMD EPYC).", "r²SCAN+SOC single point with band energies (44 atoms, 24 k-points, with a search for the band edges over many further k-points): 18 s on 16 vCPUs (AMD EPYC).", "Together these used 26 vCPU-minutes.", "Of these, the runs added for a study of the band edges with spin–orbit coupling (methods run: r²SCAN, r²SCAN+SOC) used 21 vCPU-minutes.", "A calculation may also rest on runs that weren't added for it."]}}